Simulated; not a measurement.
{"formula": "MgGeN2", "space_group": "Pna2_1", "property": "lattice thermal conductivity", "of": {"temperature_K": 600}, "method": {"name": "the phonons' Boltzmann equation with three-phonon, four-phonon and isotope scattering, and wave-like tunnelling between branches, on forces from r²SCAN", "program": "The DFT code, phono3py 4.13 and FourPhonon 1.3, with our own scripts for the force constants", "known_error": "In our test of r²SCAN near 300 K on 44 crystals that are bonded in three dimensions, it lay typically 13% above single crystals' measured values and 50% above polycrystals', and one in ten was off by a factor of 2."}, "notes": ["The crystal is taken as perfectly ordered, and any mixing of its elements on one kind of site, as in a solid solution, would usually lower the conductivity, and greatly if their masses differ widely.", "The conductivity is a mean over directions, for the perfect lattice as it is at 0 K, whether or not that survives to this temperature.", "The force constants were fitted to the forces in 86 randomly displaced supercells, with Born charges found by perturbation theory with r²SCAN.", "The strongest bonds set the cubic forces' share, which says little of a loosely held atom.", "The carriers' medians are weighted by the heat that each mode carries, and that of the free path needn't be the product of the other two. These medians follow whichever modes still carry the heat, so more scattering can raise them.", "Branches are counted from the lowest at each wavevector.", "The phonons' mesh has 441 wavevectors, and a listed mode's share of the heat is that of all its equivalent wavevectors together. The modes nearest Γ also stand for the longer waves that the mesh misses, so their shares, and those of the lowest frequencies, depend on the mesh.", "Tunnelling between branches is in the conductivity, and is left out of the shares of the heat and of the medians. Tunnelling isn't calculated again for any figure in grains, with one isotope or without four-phonon scattering.", "The grains' walls are taken to scatter every phonon.", "Wavevectors q are in the reciprocal axes of the conventional cell.", "The remaining notes are on the crystal's structure and ground state.", "The gap in r²SCAN is typically 20 to 30% too narrow, by our tests."], "structure": {"cell": {"a": 5.498, "b": 6.606, "c": 5.171}, "sites": [["Mg", "4a", 0.0849, 0.1234, 0], ["Ge", "4a", 0.0736, 0.6258, 0.0078], ["N", "4a", 0.0598, 0.6066, 0.3673], ["N", "4a", 0.1006, 0.1439, 0.406]], "relaxed_in": "r²SCAN", "starting_structure": "a calculated one from the Materials Project"}, "values": {"conductivity_W_per_m_K": 28, "conductivity_by_axis_W_per_m_K": {"a": 27, "b": 28, "c": 29}, "isotopically_pure_conductivity_W_per_m_K": 30, "conductivity_in_100_nm_grains_W_per_m_K": 14, "lattice_thermal_diffusivity_mm2_per_s": 9.0, "isochoric_heat_capacity_MJ_per_m3_K": 3.16, "heat_carriers": {"median_free_path_nm": 99, "median_speed_km_per_s": 4.2, "median_lifetime_ps": 21, "percent_of_heat_capacity_that_carries_half_the_heat": 0.93}, "frequency_below_which_heat_is_carried_cm-1": {"50%": 92, "90%": 235}, "percent_of_heat_by_frequency_cm-1": {"0 to 50": 16, "50 to 100": 36, "100 to 150": 27, "150 to 200": 7, "200 to 250": 5, "250 to 300": 4, "over 300": 4}, "percent_of_heat_by_branch": {"1": 29, "2": 28, "3": 22, "4": 3, "5": 2, "6": 1, "7 to 48": 14}, "modes_that_carry_the_most_heat": [{"branch": 3, "at": "q = (0, 1/7, 0)", "equivalent_wavevectors": 2, "frequency_cm-1": 57, "speed_km_per_s": 7.8, "lifetime_ps": 76, "percent_of_heat": 2.8}, {"branch": 2, "at": "q = (0, 1/7, 0)", "equivalent_wavevectors": 2, "frequency_cm-1": 36, "speed_km_per_s": 5.0, "lifetime_ps": 150, "percent_of_heat": 2.3}, {"branch": 1, "at": "q = (1/7, 1/7, 1/9)", "equivalent_wavevectors": 8, "frequency_cm-1": 57, "speed_km_per_s": 4.3, "lifetime_ps": 55, "percent_of_heat": 2.2}, {"branch": 2, "at": "q = (0, 0, 1/9)", "equivalent_wavevectors": 2, "frequency_cm-1": 34, "speed_km_per_s": 4.6, "lifetime_ps": 160, "percent_of_heat": 2.1}, {"branch": 3, "at": "q = (1/7, 1/7, 1/9)", "equivalent_wavevectors": 8, "frequency_cm-1": 107, "speed_km_per_s": 7.6, "lifetime_ps": 17, "percent_of_heat": 2.1}, {"branch": 3, "at": "q = (0, 1/7, 1/9)", "equivalent_wavevectors": 4, "frequency_cm-1": 82, "speed_km_per_s": 7.8, "lifetime_ps": 31, "percent_of_heat": 2.0}, {"branch": 3, "at": "q = (1/7, 0, 1/9)", "equivalent_wavevectors": 4, "frequency_cm-1": 85, "speed_km_per_s": 7.4, "lifetime_ps": 30, "percent_of_heat": 1.9}, {"branch": 1, "at": "q = (0, 1/7, 0)", "equivalent_wavevectors": 2, "frequency_cm-1": 34, "speed_km_per_s": 4.7, "lifetime_ps": 140, "percent_of_heat": 1.9}], "heat_capacity_weighted_anharmonic_linewidth_percent_of_frequency": 0.98, "cubic_forces_at_classical_thermal_displacements_percent_of_harmonic": 19, "four_phonon_percent_of_heat_carrying_phonons_scattering": 5, "tunnelling_percent_of_conductivity": 2}, "ground_state": {"method": "r²SCAN", "program": "dft", "energy_above_hull_meV_per_atom": 0, "magnetic_order": "none"}, "notes_on_the_results": {"notes": ["The conductivity would be 5% higher without four-phonon scattering, and 1% lower in the relaxation-time approximation.", "Our own correction for the longest sound waves, which phono3py's mesh samples poorly, gives 14% of the conductivity.", "A separate calculation of its harmonic spectrum, by frozen waves, found no imaginary mode at its own wavevectors.", "The remaining notes are on the crystal's structure and ground state.", "An estimate puts this formula's other structure higher. It rests on a stored DFT result in the DFT code's r²SCAN+rVV10, shifted by a fit to the scale of the DFT code's r²SCAN. Only the shift depends on a structure that a learned potential relaxed."]}, "run_times": {"this_property": ["Drawing of randomly displaced supercells: 2 s on 4 vCPUs (Intel Xeon).", "r²SCAN single point, 58 runs: from 7 s (48 atoms, 12 k-points) to 39 s (80 atoms, 4 k-points) on 16 vCPUs, summing to 13 min.", "r²SCAN single point, 32 runs: from 12 s (48 atoms, 6 k-points) to 37 s (48 atoms, 9 k-points) on 4 vCPUs, summing to 11 min.", "r²SCAN DFPT permittivity and Born charges with their ground state (16 atoms, 54 k-points, 360-point k-mesh for the field's response in a reduced basis): 3.7 min on 16 vCPUs (Intel Xeon).", "phono3py and FourPhonon, phonon Boltzmann transport with three-phonon scattering and randomly sampled four-phonon processes, after a fit of force constants to given forces (16 atoms, 441 three-phonon q-points): 3.0 min on 16 vCPUs (AMD EPYC).", "Together these used 5.9 vCPU-hours."]}}